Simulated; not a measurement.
{"formula": "Rb2Ga2O(PO4)2", "space_group": "P-1", "property": "band gap", "method": {"name": "HSE06, without phonons or spin–orbit coupling, but for the values that name the coupling", "program": "dft", "known_error": "In our tests on crystals other than halides to which it gave 4 to 6 eV, HSE06 missed 14 measured band gaps by 0.4 eV on average, nearly always too narrow, and 28 edges of absorption by as much, either way."}, "notes": ["HSE06's band edges were sought on its k-mesh, at points where the ground state's bands lie at or near their edges, and where its own levels pointed to a narrower gap. So a place that symmetry doesn't fix is usually taken from those bands, and is only rough.", "Coordinates of k are in the reciprocal axes of the conventional cell."], "structure": {"cell": {"a": 4.864, "b": 7.173, "c": 7.676, "alpha": 97.12, "beta": 107.31, "gamma": 108.57}, "sites": [["Rb", "2i", 0.2106, 0.8065, 0.6533], ["Ga", "2i", 0.172, 0.2456, 0.9735], ["P", "2i", 0.3815, 0.6582, 0.2411], ["O", "1a", 0, 0, 0], ["O", "2i", 0.0586, 0.6728, 0.216], ["O", "2i", 0.326, 0.4282, 0.2045], ["O", "2i", 0.3896, 0.226, 0.5677], ["O", "2i", 0.4751, 0.7419, 0.0798]], "relaxed_in": "r²SCAN", "starting_structure": "a calculated one from the Open Quantum Materials Database"}, "values": {"band_gap_eV": 5.96, "gap_type": "indirect", "valence_top_at": "near k = (0.48, −0.39, 0.23)", "conduction_bottom_at": "Γ", "least_direct_gap_eV": 6.12, "least_direct_gap_at": "Γ", "band_gap_with_spin_orbit_eV": 5.96}, "ground_state": {"method": "r²SCAN", "program": "dft", "energy_above_hull_meV_per_atom": 10, "band_gap_eV": 4.79, "magnetic_order": "none"}, "notes_on_the_results": {"notes": ["Spin–orbit coupling doesn't change the gap in r²SCAN on this structure, and so is taken not to change HSE06's."]}, "run_times": {"this_property": ["HSE06 single point with band energies (15 atoms, 24 k-points, bands at 6 k-points): 24 s on 16 vCPUs (Intel Xeon).", "r²SCAN+SOC single point with band energies (15 atoms, 48 k-points, with a search for the band edges over many further k-points): 16 s on 16 vCPUs (Intel Xeon).", "Together these used 11 vCPU-minutes.", "Of these, the runs added for a study of the band edges with spin–orbit coupling (methods run: r²SCAN+SOC) used 4.3 vCPU-minutes.", "A calculation may also rest on runs that weren't added for it."]}}